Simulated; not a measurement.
{"property": "binding energies and charge levels of a defect pair", "host": "wurtzite AlN", "formula": "AlN", "space_group": "P6_3mc", "defect": "Ge on a site of Al next to Mg on a site of Al", "symbol": "Ge_Al–Mg_Al", "method": "The defects' values and the gaps are calculated by DFT, and not measured. The main ones are the hybrid HSE06's, with PBE0's and r²SCAN's beside them where those were obtained. The program is the DFT code (and for some runs version 0.2.0), a plane-wave PAW code, at 420 eV, with one mean-value k-point in each supercell. In every functional the cell is held at r²SCAN's lattice, and the host's sites and the distances between them are r²SCAN's. At each charge r²SCAN relaxed many starts in the small cell (sites, bonds made or broken, spins and random moves), and the best of those in the main cell. HSE06 then relaxed the best few at the charges that might be stable, with further starts where a carrier might settle on one atom. PBE0, whose gap is wider, relaxed HSE06's lowest states again. Charged cells have Kumagai and Oba's correction (Phys. Rev. B 89, 195205), by our own code, with the static permittivity. Band edges are the perfect crystal's in the same functional, a hybrid's from a coarse mesh plus r²SCAN's change to a fine one, and they aren't shifted to the measured gap. As a check of the size, r²SCAN's lowest structures were relaxed again in the large cell. There is no spin–orbit coupling, dispersion term or vibrational energy. Each run's spin is collinear and fixed. Open shells with no net spin were tried only on dangling bonds in a covalent crystal, or where some moments had turned over by themselves. Holes on separate anions were mostly tried only with parallel spins, so their net spin is undecided.", "known_error": "Against 60 measured levels of pairs, most of them in Si and none a deep one in an oxide, this method's HSE06 missed by 0.09 eV on average and by at most 0.42, so close levels or spins may be in the wrong order, and 14 of the 60 came out metastable or at or beyond a band's edge. Against 18 measured binding energies HSE06 missed by 0.21 eV on average and by at most 0.74, nearly always binding too strongly. Other functionals' values weren't checked against measurements. Levels in wide-gap oxides and nitrides are probably less sure, since they move with the share of exact exchange. The large cell moved about 95% of r²SCAN's levels and bindings by 0.09 eV or less, though it tends to move a layered host's further. Searching 61 defects again, with three times the random moves, found a lower state in HSE06 for 5 of them, by 0.2 to 0.5 eV, and at 7 of 183 stable charges.", "definitions": "The two parts are nearest neighbours of their kinds of site, and an interstitial lies beside its partner or on an atom beside it. A binding energy is the separate parts' energy less the pair's, so it's positive where they attract. At a fixed charge the parts share it in the cheapest way that their counted states allow, which may leave a hole (h⁺) or an electron (e⁻) to the crystal. At a given Fermi level each has its own stable charge, and electrons come and go at that level. A neutral defect is the lowest of its neutral state and its charged ones with their carriers given to the crystal, at the band's edge or self-trapped. Each charge has the lowest sites, shape and spin that were found for it, so a level may join states on unlike sites. Levels are thermodynamic. Stable charges, structures and unlabelled values are HSE06's. A level at or just beyond an edge is of a localised state, and may lie inside the real gap, above all where HSE06's is too narrow. Another functional's values are for the same charges, from its own valence band, and may lie outside its own gap. They're left out where no such state was obtained in it, or its lowest isn't counted. A state isn't counted if a carrier has over 30% of its weight spread on the far half of the atoms, so shallow, hydrogen-like levels are missing, and such a donor or acceptor shows as charged across the gap. Nor is one in which the host breaks down at an extreme charge, by joining its anions with more holes than the parts bring or by further atoms leaving their sites, though most that have a milder charge's shape do count, as do most pairs with v_O at +2. Such states weren't searched in full. A state's energy is its cell's less the perfect cell's, with its electrons exchanged at the valence band's top and no reservoir for its atoms. Its nearest atoms are in Å from its middle. An atom's moment is the spin in its share of the cell, which can be a neighbour's dangling bond's. A small v is a vacancy.", "notes_with_values_in_HSE06_unless_they_name_another_method": [], "band_gap_eV": {"HSE06": 5.6, "PBE0": 6.32, "r2SCAN": 4.88}, "binding_energies": {"at_fixed_charge": [{"reaction": "Ge_Al(+1) + Mg_Al(0) → Ge_Al–Mg_Al(+1)", "binding_eV": {"HSE06": 0.13, "PBE0": 0.13, "r2SCAN": 0.14, "r2SCAN_in_the_large_cell": 0.16}}, {"reaction": "Ge_Al(+1) + Mg_Al(-1) → Ge_Al–Mg_Al(0)", "binding_eV": {"HSE06": 0.59, "PBE0": 0.59, "r2SCAN": 0.59, "r2SCAN_in_the_large_cell": 0.58}}, {"reaction": "Ge_Al(-1) + Mg_Al(-1) → Ge_Al–Mg_Al(-2)", "binding_eV": {"HSE06": -0.28, "PBE0": -0.28, "r2SCAN": -0.29, "r2SCAN_in_the_large_cell": -0.25}}], "by_fermi_level_in_HSE06": [{"fermi_level": "the valence band's top", "reaction": "Ge_Al(+1) + Mg_Al(0) → Ge_Al–Mg_Al(+1)", "binding_eV": {"HSE06": 0.13}}, {"fermi_level": "mid-gap", "reaction": "Ge_Al(+1) + Mg_Al(-1) → Ge_Al–Mg_Al(0)", "binding_eV": {"HSE06": 0.59}}, {"fermi_level": "the conduction band's bottom", "reaction": "Ge_Al(-1) + Mg_Al(-1) → Ge_Al–Mg_Al(-2)", "binding_eV": {"HSE06": -0.28}}], "between_neutral_defects_in_HSE06": {"binding_eV": {"HSE06": 5.15}, "with_their_carriers_in_the_crystal": []}, "further_apart_in_r2SCAN": {"charge": 0, "about": "Some pairings beyond nearest neighbours, on the nearest pair's kinds of site, each relaxed once at its spin, with no search. A negative energy means that it's bound more strongly.", "pairings": [{"sites_apart_Å": 4.37, "energy_above_the_nearest_pair_eV": {"r2SCAN": 0.18}}, {"sites_apart_Å": 4.37, "energy_above_the_nearest_pair_eV": {"r2SCAN": 0.19}}, {"sites_apart_Å": 4.37, "energy_above_the_nearest_pair_eV": {"r2SCAN": 0.2}}]}}, "stable_charges_in_HSE06": [1, 0, -2], "charge_transition_levels": [{"transition": "(+1/0)", "above_valence_band_eV": {"HSE06": 0.21, "PBE0": 0.58, "r2SCAN": -0.16, "r2SCAN_in_the_large_cell": -0.11}, "below_conduction_band_in_HSE06_eV": 5.38}, {"transition": "(0/-2)", "above_valence_band_eV": {"HSE06": 5.2, "PBE0": 5.58, "r2SCAN": 4.6, "r2SCAN_in_the_large_cell": 4.57}, "below_conduction_band_in_HSE06_eV": 0.4}], "levels_of_metastable_charges_between": [{"transition": "(-1/-2)", "above_valence_band_eV": {"HSE06": 4.77, "r2SCAN": 4.23}, "below_conduction_band_in_HSE06_eV": 0.83}], "parts_alone": {"Ge_Al": {"stable_charges_in_HSE06": [1, -1], "charge_transition_levels": [{"transition": "(+1/-1)", "above_valence_band_eV": {"HSE06": 4.77, "PBE0": 5.15, "r2SCAN": 4.16, "r2SCAN_in_the_large_cell": 4.16}, "below_conduction_band_in_HSE06_eV": 0.83}], "levels_of_metastable_charges_between": [{"transition": "(+1/0)", "above_valence_band_eV": {"HSE06": 5.24, "PBE0": 5.63, "r2SCAN": 4.56, "r2SCAN_in_the_large_cell": 4.56}, "below_conduction_band_in_HSE06_eV": 0.36}, {"transition": "(0/-1)", "above_valence_band_eV": {"HSE06": 4.3, "PBE0": 4.67, "r2SCAN": 3.76, "r2SCAN_in_the_large_cell": 3.75}, "below_conduction_band_in_HSE06_eV": 1.3}]}, "Mg_Al": {"stable_charges_in_HSE06": [0, -1], "charge_transition_levels": [{"transition": "(0/-1)", "above_valence_band_eV": {"HSE06": 0.68, "PBE0": 1.04, "r2SCAN": 0.29, "r2SCAN_in_the_large_cell": 0.3}, "below_conduction_band_in_HSE06_eV": 4.92}]}}, "states": [{"method": "HSE06", "charge": 2, "stable_for_fermi_levels_eV": null, "net_spin_μB": 0, "structure": "One Ge lies on a 4-fold site of Al, with 4 N at 1.83 to 1.89 Å. One Mg lies on a 4-fold site of Al, with 4 N at 2.00 to 2.14 Å. Those two atoms are 3.14 Å apart.", "energy_eV": {"HSE06": -5139.408}, "of_which_Kumagai_Oba_correction_eV": 0.777}, {"method": "HSE06", "charge": 1, "stable_for_fermi_levels_eV": [0.0, 0.21], "net_spin_μB": 1, "structure": "One Mg lies on a 4-fold site of Al, with 4 N at 1.98 to 2.21 Å. One Ge lies on a 4-fold site of Al, with 4 N at 1.85 to 1.88 Å. Those two atoms are 3.01 Å apart. Its largest moments, in μB, are 0.66 on N.", "energy_eV": {"HSE06": -5140.247}, "of_which_Kumagai_Oba_correction_eV": 0.257, "nearest_atoms": ["Mg 0.79 -0.46 1.20", "Ge -0.79 0.46 -1.20", "N -0.88 0.51 0.65", "N -2.31 -0.44 -1.81", "N -0.77 2.23 -1.81", "N 0.76 -0.44 -1.76", "N 2.44 0.51 0.68", "N 0.78 -2.37 0.68", "N 0.78 -0.45 3.40"], "next_state_found": {"method": "HSE06", "higher_by_eV": {"HSE06": 0.05}, "net_spin_μB": 1, "structure": "One Mg lies on a 4-fold site of Al, with 4 N at 1.98 to 2.16 Å. One Ge lies on a 4-fold site of Al, with 4 N at 1.84 to 1.88 Å. Those two atoms are 3.09 Å apart. Its largest moments, in μB, are 0.68 on N."}}, {"method": "HSE06", "charge": 0, "stable_for_fermi_levels_eV": [0.21, 5.2], "net_spin_μB": 0, "structure": "One Mg lies on a 4-fold site of Al, with 4 N at 2.01 to 2.05 Å. One Ge lies on a 4-fold site of Al, with 4 N at 1.82 to 1.88 Å. Those two atoms are 3.14 Å apart.", "energy_eV": {"HSE06": -5140.032}, "of_which_Kumagai_Oba_correction_eV": 0, "nearest_atoms": ["Mg 0.80 1.36 0.00", "Ge -0.80 -1.36 0.00", "N -0.89 0.36 -0.62", "N -2.33 -2.26 -0.58", "N 0.75 -2.24 -0.59", "N -0.78 -1.36 1.89", "N 0.77 3.26 -0.62", "N 2.44 0.37 -0.62", "N 0.77 1.33 2.04"]}, {"method": "HSE06", "charge": -1, "stable_for_fermi_levels_eV": null, "net_spin_μB": 1, "structure": "One Ge lies on a 4-fold site of Al, with 4 N at 1.90 to 2.00 Å. One Mg lies on a 4-fold site of Al, with 4 N at 2.02 to 2.06 Å. Those two atoms are 3.25 Å apart. Its largest moments, in μB, are 0.29 on Ge, 0.15 on N, 0.15 on N and 0.13 on N.", "energy_eV": {"HSE06": -5134.39}, "of_which_Kumagai_Oba_correction_eV": 0.127}, {"method": "HSE06", "charge": -2, "stable_for_fermi_levels_eV": [5.2, 5.6], "net_spin_μB": 0, "structure": "One Ge lies on a 4-fold site of Al, with 3 N at 1.93 to 2.02 Å. One Mg lies on a 4-fold site of Al, with 4 N at 2.02 to 2.05 Å. Those two atoms are 3.12 Å apart. Of the host's other atoms, these have drawn together: N–Al from 3.08 to 1.96 Å.", "energy_eV": {"HSE06": -5129.625}, "of_which_Kumagai_Oba_correction_eV": 0.631, "nearest_atoms": ["Ge 1.56 0.00 0.03", "Mg -1.56 0.00 -0.03", "N 0.08 -0.96 -0.75", "N 3.15 -0.94 -0.76", "N -1.58 1.92 -0.66", "N 1.50 1.87 -0.75", "N -3.24 -0.95 -0.66", "N -1.59 -0.01 2.02", "N 1.49 0.00 2.78"], "next_state_found": {"method": "HSE06", "higher_by_eV": {"HSE06": 0.07}, "net_spin_μB": 0, "structure": "One Ge lies on a 4-fold site of Al, with 3 N at 1.96 to 2.02 Å. One Mg lies on a 4-fold site of Al, with 4 N at 2.01 to 2.04 Å. Those two atoms are 3.23 Å apart. Of the host's other atoms, these have drawn together: N–Al from 3.08 to 1.98 Å."}}, {"method": "HSE06", "charge": -3, "stable_for_fermi_levels_eV": null, "net_spin_μB": 1, "structure": "One Ge lies 0.39 Å from a 4-fold site of Al, with 2 N at 1.95 to 2.01 Å. One Mg lies on a 4-fold site of Al, with 4 N at 2.01 to 2.05 Å. Those two atoms are 3.22 Å apart. Of the host's other atoms, these have drawn together: N–Al from 3.08 to 1.97 Å. Its largest moments, in μB, are 0.39 on Ge and 0.12 on N.", "energy_eV": {"HSE06": -5123.227}, "of_which_Kumagai_Oba_correction_eV": 1.504}], "search": {"charges_tried": [-4, -3, -2, -1, 0, 1, 2, 3, 4], "r2SCAN_relaxations_in_the_small_cell": 439, "r2SCAN_relaxations_in_the_main_cell": 46, "HSE06_relaxations": 18}, "host_crystal": {"lattice": "relaxed in r²SCAN", "primitive_cell_Å": ["3.1066 0.0000 0.0000", "-1.5533 2.6904 0.0000", "0.0000 0.0000 4.9785"], "atoms_Å": ["Al 0.0000 1.7936 0.0010", "Al 1.5533 0.8968 2.4902", "N 0.0000 1.7936 1.9008", "N 1.5533 0.8968 4.3900"], "static_permittivity_in_r2SCAN_xx_yy_zz": [7.7, 7.7, 9.1], "supercells": {"small": {"atoms": 72, "nearest_image_Å": 9.6}, "main": {"atoms": 160, "nearest_image_Å": 12.4, "matrix": [[-4, 0, 0], [1, -2, 2], [2, 5, 0]], "k_point": [0.188, 0.145, 0.25]}, "large": {"atoms": 320, "nearest_image_Å": 15.9}}}, "run_times": ["search of many r²SCAN relaxations, four at a time, in the small cell, 13 runs (72 atoms): 367 to 1,061 s each on 16 vCPUs (AMD EPYC).", "r²SCAN relaxation, in the main cell, 50 runs: 26 to 185 s each on 8 vCPUs (AMD EPYC).", "HSE06 band edges, in the primitive cell (4 atoms): 8 s on 32 vCPUs (AMD EPYC).", "r²SCAN band edges, in the primitive cell, 2 runs (4 atoms): 6 to 10 s each on 32 vCPUs (AMD EPYC).", "HSE06 relaxation, in the main cell, 19 runs: 5 to 13 s each on one H100.", "r²SCAN relaxation, in the large cell: 29 s on 32 vCPUs (AMD EPYC).", "r²SCAN relaxation, in the large cell, 3 runs: 4 to 7 s each on one H100.", "PBE0 relaxation, in the main cell, 4 runs: 4 to 8 s each on one H100.", "PBE0 band edges, in the primitive cell (4 atoms): 9 s on 32 vCPUs (AMD EPYC)."]}